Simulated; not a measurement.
{"formula": "Sr2In3Sn3", "space_group": "Pmmm", "property": "orbital make-up of the electronic states", "method": {"name": "r²SCAN, with Löwdin's projections of the states", "program": "our DFT code", "known_error": "In our tests on 61 crystals, our DFT code and VASP agreed within 0.05 eV on a centre and 1 point on a share nine times in ten, but another choice of orbitals often changes a share by 10 to 60% of itself, and typically moves a centre by 0.1 eV, or by 0.3 for an early metal's d and 0.7 for a metal's p."}, "notes": ["Our DFT code projects the states on free atoms' orbitals, made orthogonal by Löwdin's method, and our own script averages over energy, so counts and shares are approximate.", "A shell's centre is the mean energy of the middle 80% of its filled states, over all its element's atoms, and its marks are the means around their 10% and 90% points. Its count includes its share of the bonds, so a formally empty shell has one too.", "Energies are from the Fermi level, and states are counted down to −17 eV. A shell may have gaps between its marks, so its centre is a mean and needn't be a level. Weight in a distant band can pull a mark far out, and the centre too.", "Densities of states are of both spins, and are converged to about 5%, except beside narrow peaks and in dips. Those at the Fermi level are averaged over about 0.1 eV, so beside a steep edge they take in its tail.", "The rest of the states lies in shells that aren't named, such as most elements' outer s, or in no orbital, as between the atoms. Most metals' empty p shells aren't projected on, so their neighbours' counts and shares take in part of that weight.", "The empty d shell of Sr is projected on for the shares, and not for the counts.", "The d shell of Sr is wide enough to take in part of the neighbours' states, so its weight at the Fermi level can be too high.", "These states are calculated without spin–orbit coupling, which would split In 5p and Sn 5p.", "The remaining notes are on the crystal's structure and ground state.", "r²SCAN puts grey tin, the reference for Sn, about 0.1 eV per atom too far below white tin, the metal (against the real difference in Mehl et al., arXiv:2010.07168). So a metal's formation energy can be about 0.1 eV too high for each Sn atom, as our fit to measured intermetallics also finds, with a wide scatter. That changes its energy above the hull only where elemental Sn is a competing phase."], "values": {"filled_shells": {"In 5s": {"electrons_per_atom": 1.4, "centre_eV": -4.86, "lower_mark_eV": -7.6, "upper_mark_eV": -1.4}, "In 5p": {"electrons_per_atom": 2.0, "centre_eV": -2.66, "lower_mark_eV": -7.5, "upper_mark_eV": -0.5}, "Sn 5s": {"electrons_per_atom": 1.6, "centre_eV": -6.8, "lower_mark_eV": -8.8, "upper_mark_eV": -2.7}, "Sn 5p": {"electrons_per_atom": 2.8, "centre_eV": -2.21, "lower_mark_eV": -5.9, "upper_mark_eV": -0.5}}, "states_at_the_fermi_level_per_eV_per_atom": 0.45, "mean_states_per_eV_per_atom_in_ranges_from_the_fermi_level": {"−1.5 to 0 eV": 0.53, "−0.3 to 0 eV": 0.48, "0 to 0.3 eV": 0.42, "0 to 1.5 eV": 0.43}, "shares_at_the_fermi_level_percent": {"Sn 5p": 36, "In 5p": 27, "Sr 4d": 20, "In 5s": 8, "Sn 5s": 6, "the rest": 3}, "states_at_the_fermi_level_per_eV_per_atom_of_its_element": {"Sr 4d": 0.36, "In 5s": 0.098, "In 5p": 0.33, "Sn 5s": 0.067, "Sn 5p": 0.44}}, "structure": {"cell": {"a": 4.815, "b": 4.944, "c": 9.506}, "sites": [["Sr", "2q", 0, 0, 0.2516], ["In", "1e", 0, 0.5, 0], ["In", "2t", 0.5, 0.5, 0.2473], ["Sn", "1b", 0.5, 0, 0], ["Sn", "1d", 0.5, 0, 0.5], ["Sn", "1g", 0, 0.5, 0.5]], "relaxed_in": "r²SCAN", "starting_structure": "a calculated one, made by putting other elements into a structure from the Materials Project or the Crystallography Open Database and relaxing it with the learned potential PET-OMat"}, "ground_state": {"method": "r²SCAN", "program": "our DFT code", "energy_above_hull_meV_per_atom": 92, "magnetic_order": "none"}, "notes_on_the_results": {"notes": ["Within 1.5 eV of the Fermi level the density of states, per eV and atom and averaged over about 0.1 eV, is highest (0.63) at the lower end of that range. Within 1.5 eV of the Fermi level it is lowest (0.37) at +1.10 eV."]}, "run_times": {"this_property": ["Our DFT code, r²SCAN single point with density of states, 2 runs (8 atoms, 224 k-points, 1,274-point k-mesh for the density of states): 28 to 30 s each on 16 vCPUs (AMD EPYC).", "Of these, the runs added for the analysis of the shells (methods run: r²SCAN) used 8.0 vCPU-minutes.", "Of these, the runs added for the analysis of the Fermi level (methods run: r²SCAN) used 7.5 vCPU-minutes.", "A calculation may also rest on runs that weren't added for it."]}}